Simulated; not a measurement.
{"formula": "Cu3Sb", "space_group": "Pmmn", "property": "vacancy", "of": {"defect": "Cu vacancy", "site": ["Cu", "2a", 0.25, 0.25, 0.2171], "charge": 0}, "method": {"name": "r²SCAN supercell, relaxed in a fixed cell", "program": "dft", "known_error": "In 25 pure metals the vacancy's energy was 0.3 eV from the measured one on average and up to 1.1 eV off; no alloy or metallic compound was checked, and of magnetic compounds only two oxides, whose O vacancies were 0.3 and 0.9 eV too high."}, "notes": ["It is in a supercell of 64 atoms that repeats every 10.1 Å.", "An element's sites are numbered in the order in which the structure lists them.", "The values leave out spin–orbit coupling.", "The remaining notes are on the crystal's structure and ground state.", "A real form can lie above another if it is made at high pressure or temperature. DFT can also misrank two forms, as r²SCAN puts rutile above anatase, and hcp Co above bcc."], "caution": "The crystal's structure or ground state is in some doubt; see the notes after the results.", "structure": {"origin_choice": 2, "cell": {"a": 4.243, "b": 5.447, "c": 5.054}, "sites": [["Cu", "2a", 0.25, 0.25, 0.2171], ["Cu", "4e", 0.25, 0.504, 0.6452], ["Sb", "2b", 0.25, 0.75, 0.1594]], "relaxed_in": "r²SCAN", "starting_structure": "a calculated one from the Materials Project"}, "values": {"formation_energy_with_its_atom_put_in_its_element_eV": -0.22, "the_same_with_no_atom_moved_eV": -0.13, "element_as": "fcc Cu (space group Fm-3m)", "change_of_net_moment_muB": 0.0}, "ground_state": {"method": "r²SCAN", "program": "dft", "energy_above_hull_meV_per_atom": 101, "magnetic_order": "none"}, "notes_on_the_results": {"notes": ["Of the sites that DFT relaxed, the cheapest is Cu1. Since its energy is below zero, the perfect crystal would give up some Cu to the element.", "Relaxing moves the nearest atoms: 6 Cu by under 0.01 Å on average; 4 Sb by 0.05 Å inwards.", "A learned potential (PET-OMat) gave DFT its first guesses, and found no other low minimum by pushing the atoms around this vacancy. Also relaxed: Cu2, 0.08 eV higher (its largest move is Cu's 0.35 Å and its shortest new contact is Cu–Sb at 3.39 Å).", "The remaining notes are on the crystal's structure and ground state.", "Another structure of this formula, one built by analogy with a form of Cu₃As, in space group I-43d, lies 11 meV per atom below the crystal."]}, "run_times": {"this_property": ["The learned potential PET-OMat, relaxations of a supercell with a vacancy (63 atoms, 2 defect positions): 40 s on 16 vCPUs (AMD EPYC).", "r²SCAN relaxation in a fixed cell (63 atoms, 16 k-points, 5 steps): 5 s on one H100 GPU.", "r²SCAN relaxation in a fixed cell, 2 runs (16 k-points, 4 steps): 49 s (64 atoms) and 80 s (63 atoms) on 16 vCPUs.", "r²SCAN relaxation in a fixed cell (63 atoms, 16 k-points, 5 steps): 4.0 min on 4 vCPUs (Intel Xeon 6975P-C).", "r²SCAN single point, 4 runs (63 atoms): from 59 s (16 k-points, spin-polarised) to 3.3 min (144 k-points) on 16 vCPUs, summing to 6.9 min.", "r²SCAN single point, 5 runs: from 5 s (8 atoms, 128 k-points) to 4.0 min (63 atoms, 16 k-points, spin-polarised) on 4 vCPUs, summing to 9.6 min.", "r²SCAN single point, 4 runs: from 5 s (63 atoms, 16 k-points, spin-polarised) to 9 s (63 atoms, 144 k-points) on one H100 GPU, summing to 27 s.", "Together these used 3.5 vCPU-hours and 32 s of an H100.", "Its runs, timed or not, include those on the perfect crystal, but not any shared ones behind its element's energy."]}}